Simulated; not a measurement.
{"formula": "Sc2VNi9", "space_group": "P4/mmm", "property": "relaxed structure and formation energy", "method": {"name": "r²SCAN", "program": "dft", "known_error": "On magnetic metals in our tests, it missed measured formation enthalpies by 0.08 eV per atom and volumes by 2% on average. Its competing phases and elements may have used any of our builds. Put on one zero, their energies agreed within 0.13 meV per atom in nine of ten, but about one magnetic run in fifty ended in another state."}, "notes": ["A learned potential took the relaxation's first steps, and DFT finished it. No distortion of lower symmetry was looked for, except any that an order of spins or orbitals brings, so the crystal may be unstable against one.", "The hull is built from a list of measured and predicted phases of these elements, in the same method. Most of those were relaxed by a learned potential and then loosely by DFT, which in a few left the potential's cell as it was.", "In our tests the cohesive energies of 22 transition metals missed by 0.4 eV per atom on average, and a compound carries its elements' errors in proportion.", "The states at the Fermi level are averaged over about 0.1 eV.", "A label such as Ni1 counts that element's sites, in the structure's order.", "Our list of phases has no other structure of this formula, so none was compared."], "caution": "Some of these results are doubtful; see the notes after them.", "structure": {"cell": {"a": 3.615, "c": 10.862}, "sites": [["Sc", "2g", 0, 0, 0.3311], ["V", "1a", 0, 0, 0], ["Ni", "1c", 0.5, 0.5, 0], ["Ni", "2e", 0, 0.5, 0.5], ["Ni", "2h", 0.5, 0.5, 0.3257], ["Ni", "4i", 0, 0.5, 0.1521]], "relaxed_in": "r²SCAN", "before_relaxation": {"source": "a calculated one from the Alexandria database", "space_group": "P4/mmm", "cell": {"a": 3.656, "c": 10.966}, "sites": [["Sc", "2g", 0, 0, 0.3318], ["V", "1a", 0, 0, 0], ["Ni", "1c", 0.5, 0.5, 0], ["Ni", "2e", 0, 0.5, 0.5], ["Ni", "2h", 0.5, 0.5, 0.3261], ["Ni", "4i", 0, 0.5, 0.1527]]}}, "values": {"formation_energy_eV_per_atom": -0.33, "energy_above_hull_meV_per_atom": 11, "cohesive_energy_eV_per_atom": 4.88, "band_gap_eV": 0.0, "states_at_fermi_level_per_eV_per_atom": 0.39, "unenhanced_sommerfeld_coefficient_mJ_per_K2_per_mol_of_atoms": 0.92, "density_g_per_cm3": 7.83, "volume_Å3_per_atom": 11.83, "magnetic_order": "ferromagnetic", "kind_of_order_is_decided_in_this_method": false, "net_moment_μB_per_formula_unit": 0.3, "dimensions_of_bonding": 3, "is_polar": false, "nearest_neighbours_Å": {"Ni–Ni": 2.45, "V–Ni": 2.45, "Sc–Ni": 2.56}, "neighbours": {"Sc": "12 Ni (4 at 2.56, 4 at 2.58 and 4 at 2.65 Å) [cuboctahedron]", "V": "12 Ni (8 at 2.45 and 4 at 2.56 Å) [cuboctahedron]", "Ni1": "8 Ni at 2.45 Å and 4 V at 2.56 Å [cuboctahedron]", "Ni2": "8 Ni (4 at 2.56 and 4 at 2.62 Å) and 4 Sc at 2.58 Å [cuboctahedron]", "Ni3": "4 Sc at 2.56 Å and 8 Ni (4 at 2.61 and 4 at 2.62 Å) [cuboctahedron]", "Ni4": "2 V at 2.45 Å, 8 Ni (2 at 2.45, 4 at 2.56 and 2 at 2.61 Å) and 2 Sc at 2.65 Å [cuboctahedron]"}, "shortest_distances_of_other_pairs_Å": {"Sc–V": 3.6, "Sc–Sc": 3.62, "V–V": 3.62}, "lowest_mixture_of_other_formulas": [{"formula": "ScNi3", "space_group": "R-3m", "share_of_atoms": 0.667, "formation_energy_eV_per_atom": -0.401, "structure_is_by_analogy": true}, {"formula": "VNi3", "space_group": "I4/mmm", "share_of_atoms": 0.333, "formation_energy_eV_per_atom": -0.223, "structure_is_from": "the Materials Project"}], "energy_above_that_mixture_meV_per_atom": 11}, "notes_on_the_results": {"notes": ["The formation energy is relative to hcp Sc (ferromagnetic in r²SCAN, unlike the real metal; the moments lower that metal by about 40 meV per Sc atom), bcc V and ferromagnetic fcc Ni.", "The relaxed crystal is itself among the listed phases, one from Alexandria.", "The magnetic order is undecided, since the lowest states are too close to rank with confidence. DFT often gives a metal weak moments that the real one lacks, so this one's may not be real."]}, "run_times": {"relaxation_and_ground_state": ["The learned potential PET-OMat, first guess at the structure, which DFT may not use (12 atoms): 8 s on 4 vCPUs (AMD EPYC).", "r²SCAN single point, 7 runs (12 atoms): from 13 s (324 k-points, light settings) to 28 s (400 k-points, spin-polarised, light settings) on 4 vCPUs (AMD EPYC), summing to 2.5 min.", "r²SCAN single point, 5 runs (spin-polarised): from 15 s (12 atoms, 588 k-points) to 36 s (24 atoms, 162 k-points, light settings) on 16 vCPUs (AMD EPYC), summing to 2.0 min.", "r²SCAN relaxation (12 atoms, 256 k-points, spin-polarised, 5 steps): 17 s on 16 vCPUs (AMD EPYC).", "r²SCAN single point with band energies (12 atoms, 588 k-points, bands at 156 k-points, spin-polarised): 25 s on 16 vCPUs (AMD EPYC).", "Together these used 54 vCPU-minutes."]}}